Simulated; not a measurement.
{"formula": "Ge", "space_group": "Fd-3m", "property": "point defect", "of": {"defect": "interstitial Cu"}, "method": {"name": "r²SCAN supercell at one k-point, searched from several starting structures in PBEsol, corrected for its size, and set against HSE06's band edges, with the energies of the states that are stable or nearly so from a larger supercell of 128 atoms", "program": "VASP 6.6.1, with our DFT code for the band edges and the permittivity, and pydefect 0.10.1 for the correction", "known_error": "This sort of defect wasn't checked systematically, but donors' levels deeper than 0.1 eV were 0.4 eV from measured ones on average, and anion vacancies' 0.6 eV; formation energies were 0.5 eV off for Schottky and Frenkel pairs, nearly all in halides, and a like calculation of neutral oxygen vacancies was 0.8 eV off; those tests had no larger supercell. This method failed a later check on impurities in Ge, which was that check's only host with a gap under 1 eV. It missed 7 of 21 measured levels, and we allowed at most a fifth. With each missed one put at a band edge, it was off by 24% of the gap on average, and a guess of mid-gap by 23%. That leaves out 9 more, which it hadn't settled or hadn't been run for."}, "notes": ["Charges from +3 to −1 were calculated, in a supercell of 54 atoms whose images lie 12.0 Å apart. There, at one mean-value k-point, away from Γ, VASP relaxed eight defect structures with PBEsol, and then, with r²SCAN, the best at each charge that the defect held. A relaxation stops, often at its first step in the second functional, once it is predicted to gain under 4 meV more in the first or 8 meV in the second, and that gain is counted. One that runs out of steps may have up to 50 meV left. The size correction (after Kumagai and Oba) uses a static permittivity of 17.5. Across a direct gap of only 0.37 eV that permittivity may be too large, and so the correction too small.", "Where Cu has a partly filled d or f shell, its levels are less sure, since r²SCAN misplaces such a shell."], "caution": "Some of these results are doubtful; see the notes after them.", "structure": {"origin_choice": 2, "cell": {"a": 5.673}, "sites": [["Ge", "8a", 0.125, 0.125, 0.125]], "relaxed_in": "r²SCAN", "starting_structure": "a measured one from the Crystallography Open Database"}, "values": {"host_band_gap_eV": 0.77, "stable_charges": [1, 0], "transition_levels": [{"charges": "+1/0", "above_valence_band_eV": 0.76, "below_conduction_band_eV": 0.0, "kind": "shallow donor"}], "formation_energy_with_fermi_level_at_valence_band_top_eV": {"+1": 1.63, "0": 2.39}, "formation_energy_with_fermi_level_in_mid_gap_eV": 2.01, "growth_for_these_energies": {"favours_the_defect": "most", "chemical_potentials_from_elements_at_0_K_eV": {"Cu": 0.0}, "in_equilibrium_with": ["elemental Cu"]}}, "measured": ["Measured on Ge (Fd-3m): defect level above the valence band 0.23 eV (single crystal, for Cu, interstitial, deep donor, DLTS).", "Measured on Ge (Fd-3m): defect level above the valence band 0.23 eV (for Cu, interstitial Cu, deep donor, level H3, p-type, DLTS)."], "ground_state": {"method": "r²SCAN", "program": "our DFT code", "energy_above_hull_meV_per_atom": 0, "magnetic_order": "none"}, "notes_on_the_results": {"notes": ["Aligned by the mean electrostatic potential, HSE06's valence-band top lies 0.12 eV below r²SCAN's, and its conduction-band bottom 0.24 eV above r²SCAN's, whose gap is 0.41 eV with the supercell's settings. Unless it is said below, a deep level stays put while those edges move, so its depth changes by that edge's shift.", "With r²SCAN, VASP also relaxed the states that are stable or nearly so in a larger supercell, of 128 atoms whose images lie 16.0 Å apart, and corrected them likewise. That changed their energies by 0.00 eV at +1 and −0.02 eV at 0. The results include those changes, while the structures and any other state's energy are the first cell's. Counting from the valence-band top, the first cell alone gave (+1/0) shallow, under 0.01 eV from the conduction-band bottom by a hydrogen-like model.", "The level (+1/0) is shallow: no deeper state of its electron was found by a search that began in PBEsol, and a hydrogen-like model with a calculated band mass of 0.048 free-electron masses binds it by under 0.01 eV.", "At a charge of +1, it has 10 Ge at 2.52 to 2.89 Å.", "With the Fermi level at the valence-band top, the formation energy is 3.81 eV at a charge of −1. By these runs that charge is never stable, and in a larger cell the defect may not keep it.", "With so narrow a gap in r²SCAN the bands are far from parabolic, so the band mass is rough, and so is a shallow level's depth. Only the nearest neighbours are listed, so longer bonds may be left out.", "The remaining notes are on the crystal's structure and ground state.", "In r²SCAN, a gap as narrow as this crystal's is often half the real one, or less."]}, "run_times": {"this_property": ["Our DFT code, r²SCAN single point (2 atoms, 6×6×6 k-mesh): 4 s on 4 vCPUs (Intel Xeon).", "Our DFT code, HSE06 single point with band energies (2 atoms, 7×7×7 k-mesh, bands at 3 k-points): 10 s on 16 vCPUs (AMD EPYC).", "Our DFT code, r²SCAN single point with band energies (2 atoms, 7×7×7 k-mesh, bands at 4 k-points): 5 s on 4 vCPUs (Intel Xeon).", "Our DFT code, r²SCAN DFPT Γ-point phonons, permittivity and Born charges with their ground state (2 atoms, 9×9×9 k-mesh, 9×9×9 k-mesh for the density and further k-points of its own for the field's response): 20 s on 4 vCPUs (Intel Xeon).", "pydefect, finite-size charge corrections, 10 runs: 2 to 3 s each on 4 vCPUs (AMD EPYC), summing to 21 s.", "Its runs, timed or not, include those on the perfect crystal, and any on an element, but not those behind its hull of competing phases."]}}